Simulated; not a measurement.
{"formula": "Zr3IrC", "space_group": "Cmcm", "property": "optical response and colour of a metal", "method": {"name": "r²SCAN", "program": "dft", "known_error": "In our tests on 21 metals, its reflectance near 633 nm missed the measured one by 4 percentage points in the median, but by 19 to 28 in copper, TiN and AuAl₂, and in an earlier test by 38 in VN."}, "notes": ["The spectrum is that of independent particles, without local fields or spin–orbit coupling. The free electrons' damping isn't calculated, but taken as 0.1 eV. The transitions between bands are smeared by 0.1 eV, and their lifetimes, which would smooth peaks and dips, are left out.", "A reflectance is a flat surface's at normal incidence, and the colour is that of its mirror reflection in daylight. They and ε are means over polarisations. The film is free-standing and has that mean ε, and the sunlight is AM1.5G. The sphere is far smaller than the wavelength, and a value for a range is a mean over photon energy.", "The lowest plasmon is taken as the first energy at which ε₁ rises through zero with an ε₂ under 2, or under 5 if that zero is sharp. The strongest peak of energy loss can lie far higher. Over 8 eV ε₁ often grazes zero, so the plasmon can be many eV wide, and another zero could have counted. Its energy hasn't been tested against measurement."], "values": {"unscreened_plasma_energy_of_free_electrons_eV": 2.99, "least_unscreened_plasma_energy_over_polarisations_eV": 1.98, "polarisation_of_plasmon_and_onset": "along a", "lowest_plasmon_eV": 17.73, "interband_onset_eV": null, "reflectance_percent": {"450 nm": 46, "550 nm": 52, "633 nm": 54, "650 nm": 53}, "permittivity_at_633_nm": {"ε1": 0.36, "ε2": 21}, "interband_ε2": {"0.5 eV": 77, "0.75 eV": 45, "1 eV": 36, "1.25 eV": 32, "1.5 eV": 26, "2 eV": 20, "3 eV": 12, "5 eV": 11}, "colour_CIELAB": {"L*": 77, "a*": -1, "b*": 6, "C*": 6}, "sunlight_absorbed_by_an_opaque_piece_percent": 44, "daylight_through_a_10_nm_film_percent": 25, "width_of_hyperbolic_range_eV": 0.0, "absorption_of_a_small_sphere_in_water_um2_per_um3": {"400 to 700 nm": 16, "700 to 1350 nm": 5.0}, "mean_interband_ε2_from_800_to_2500_nm": 40}, "structure": {"cell": {"a": 3.351, "b": 11.662, "c": 8.922}, "sites": [["Zr", "4c", 0, 0.061, 0.25], ["Zr", "8f", 0, 0.3697, 0.0603], ["Ir", "4c", 0, 0.7464, 0.25], ["C", "4a", 0, 0, 0]], "relaxed_in": "r²SCAN", "starting_structure": "a calculated one, made by putting other elements into a structure from the Materials Project or the Crystallography Open Database and relaxing it with the learned potential PET-OMat"}, "ground_state": {"method": "r²SCAN", "program": "dft", "energy_above_hull_meV_per_atom": 39, "magnetic_order": "none"}, "notes_on_the_results": {"notes": ["The free electrons' plasma energy is 2.99 eV (4.2 along a, 2.0 along b and 2.3 along c). The plasmon is given for light polarised along a, where the crystal conducts best. That polarisation's ε₁ first rises through zero at 2.98 eV, but with an ε₂ of 11 that is too damped to count as a plasmon. The lowest zero that is sharp, or has little loss, is the plasmon at 17.73 eV.", "Up to 8 eV, the mean ε₂ of the transitions between bands has a local peak of 13 at 4.2 eV. For light polarised along a, the ε₂ of the transitions between bands is already over 1 at 0.3 eV, the lowest energy that is looked at, so no onset is given. A clear window, in which it stays under 1 just above the plasmon, is looked for only where the plasmon lies under 5 eV.", "At 633 nm, by axis, ε is −4.0 + 26i along a, 1.7 + 19i along b and 3.3 + 18i along c. Depending on the polarisation, it reflects 61% along a, 51% along b and 49% along c, a contrast of 11 points by the unrounded values.", "The absorption of a small sphere of it in water has no strong, clear peak between 0.5 and 5 eV, but rises to 46 μm² per μm³ by 5 eV. The sphere's plasmon needs ε₁ near −3.5 and a small ε₂.", "From 0.77 eV to 2.98 eV, ε₁ is negative for one polarisation and positive for another, and that is the widest of several such stretches. But to count as hyperbolic it has to be larger in size than ε₂ in both, and no such range is 0.05 eV wide. Within that stretch it comes nearest at 1.29 eV, where ε is −9.1 + 40i along a, 1.8 + 29i along b and 6.0 + 27i along c."]}, "run_times": {"this_property": ["r²SCAN single point with independent-particle optics (10 atoms, 432 k-points, 216-point k-mesh for the optics, 151 bands, k·p interpolation between the k-points): 2.8 min on 4 vCPUs (AMD EPYC)."]}}